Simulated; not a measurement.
{"formula": "C19H15ClN4O", "space_group": "Cc", "property": "effective masses", "method": {"name": "r²SCAN+rVV10 without spin–orbit coupling or phonons, as the bare bands' conductivity masses, averaged over each edge's carriers at 300 K", "program": "The DFT code and BoltzTraP2 26.3.1"}, "notes": ["A carrier's mass is the harmonic mean over directions.", "The distance to the next band is the least at one k-point, among the states within 0.1 eV of the edge.", "A density-of-states mass gives the effective density of states at 300 K, and can lie under the conductivity mass where a band isn't parabolic.", "Coordinates of k are in the reciprocal axes of the conventional cell.", "The remaining notes are on the crystal's structure and ground state.", "In a crystal of molecules, the gap in r²SCAN+rVV10 was typically 35 to 45% narrower than by G₀W₀ in our tests."], "values": {"electron_mass_mₑ": 5.6, "electron_masses_by_direction_mₑ": {"at 2° from the normal to the ab plane": 4.0, "at 2° from a": 6.6, "along b": 7.3}, "electron_density_of_states_mass_mₑ": 3.9, "effective_density_of_conduction_states_at_300_K_per_cm3": 1.9e+20, "conduction_bottom_at": "zone-boundary point k = (0, 1, 0)", "distance_to_the_next_conduction_band_eV": 0.01, "hole_mass_mₑ": 12, "hole_masses_by_direction_mₑ": {"at 5° from c": 8.2, "along b": 14, "at 5° from the normal to the bc plane": 16}, "hole_density_of_states_mass_mₑ": 7.5, "effective_density_of_valence_states_at_300_K_per_cm3": 5.1e+20, "valence_top_at": "zone-boundary point k = (0, 1, 0)", "distance_to_the_next_valence_band_eV": 0.02}, "structure": {"cell": {"a": 13.6, "b": 14.933, "c": 8.104, "beta": 101.76}, "sites": [["C", "4a", 0, 0.0222, 0], ["C", "4a", 0.0096, 0.3289, 0.0699], ["C", "4a", 0.0139, 0.2505, 0.3097], ["C", "4a", 0.0211, 0.3843, 0.9364], ["C", "4a", 0.0613, 0.3202, 0.2427], ["C", "4a", 0.0618, 0.0988, 0.6505], ["C", "4a", 0.0826, 0.1794, 0.739], ["C", "4a", 0.1365, 0.3739, 0.345], ["C", "4a", 0.1423, 0.0399, 0.6394], ["C", "4a", 0.1816, 0.2001, 0.8106], ["C", "4a", 0.2415, 0.0603, 0.7119], ["C", "4a", 0.2601, 0.1412, 0.7967], ["C", "4a", 0.2994, 0.4442, 0.8828], ["C", "4a", 0.3595, 0.2403, 0.3959], ["C", "4a", 0.3696, 0.1829, 0.2661], ["C", "4a", 0.3674, 0.4046, 0.0363], ["C", "4a", 0.4306, 0.2348, 0.5453], ["C", "4a", 0.4509, 0.1234, 0.2871], ["C", "4a", 0.4717, 0.4423, 0.0598], ["H", "4a", 0.0227, 0.2252, 0.7511], ["H", "4a", 0.0317, 0.2232, 0.4357], ["H", "4a", 0.0819, 0.432, 0.9489], ["H", "4a", 0.1406, 0.0834, 0.0076], ["H", "4a", 0.1523, 0.3581, 0.4799], ["H", "4a", 0.1981, 0.2631, 0.8772], ["H", "4a", 0.2523, 0.4652, 0.5387], ["H", "4a", 0.3024, 0.0152, 0.7015], ["H", "4a", 0.2975, 0.2872, 0.3808], ["H", "4a", 0.3157, 0.1842, 0.1475], ["H", "4a", 0.3369, 0.1586, 0.853], ["H", "4a", 0.3349, 0.4154, 0.1478], ["H", "4a", 0.3694, 0.3321, 0.0173], ["H", "4a", 0.3886, 0.3322, 0.7126], ["H", "4a", 0.4552, 0.4272, 0.4246], ["O", "4a", 0.2972, 0.414, 0.7388], ["N", "4a", 0.1018, 0.0335, 0.0492], ["N", "4a", 0.1821, 0.4398, 0.2885], ["N", "4a", 0.2458, 0.4851, 0.4148], ["N", "4a", 0.4373, 0.2825, 0.6926], ["Cl", "4a", 0.4651, 0.0571, 0.1171]], "relaxed_in": "r²SCAN+rVV10", "starting_structure": "a measured one from the Crystallography Open Database"}, "ground_state": {"method": "r²SCAN+rVV10", "program": "dft", "energy_above_hull_meV_per_atom": 242, "magnetic_order": "none"}, "notes_on_the_results": {"on_the_method": {"known_error": "We have no test on crystals of molecules or on bands as narrow as its electrons' and holes', whose masses depend strongly on the functional, and whose real carriers often hop as small polarons."}}, "run_times": {"this_property": ["r²SCAN+rVV10 single point with band energies, 5 runs (80 atoms, 12 k-points): from 20 s (bands at 12 k-points) to 3.7 min (bands at 320 k-points) on 16 vCPUs (Intel Xeon), summing to 9.8 min.", "BoltzTraP2, band interpolation and Boltzmann transport (80 atoms, 7 bands, 167 irreducible k-points): 3 s on 4 vCPUs (AMD EPYC).", "Together these used 2.6 vCPU-hours."]}}